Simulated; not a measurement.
{"formula": "YbCd2Sb2", "space_group": "P-3m1", "property": "band gap", "method": {"name": "HSE06, without phonons or spin–orbit coupling, but for the values that name the coupling", "program": "dft", "known_error": "In our tests on two compounds of divalent ytterbium, HSE06's gap without spin–orbit coupling was 0.3 and 0.85 eV narrower than the measured one."}, "notes": ["HSE06's band edges were sought on its k-mesh, at points where the ground state's bands lie at or near their edges, and where its own levels pointed to a narrower gap. So a place that symmetry doesn't fix is usually taken from those bands, and is only rough.", "The change that spin–orbit coupling makes to the gap is from HSE06 made self-consistent with it.", "HSE06 puts ytterbium's filled 4f levels too high, so a gap that starts from them is too narrow, and far too narrow with the coupling.", "Coordinates of k are in the reciprocal axes of the conventional cell.", "The remaining notes are on the crystal's structure and ground state.", "r²SCAN binds trivalent Yb too weakly, by about 0.6 eV for each Yb atom beyond its usual error, and divalent YbCl₂ by 0.4, in our tests against measurement."], "caution": "The crystal's structure or ground state is in some doubt; see the notes after the results.", "values": {"band_gap_eV": 0.47, "gap_type": "indirect", "valence_top_at": "Γ", "conduction_bottom_at": "M", "least_direct_gap_eV": 0.71, "least_direct_gap_at": "near k = (0.01, 0, 0.09)", "band_gap_with_spin_orbit_eV": 0.22, "least_direct_gap_with_spin_orbit_eV": 0.49}, "structure": {"cell": {"a": 4.652, "c": 7.428}, "sites": [["Yb", "1a", 0, 0, 0], ["Cd", "2d", "1/3", "2/3", 0.3684], ["Sb", "2d", "1/3", "2/3", 0.7681]], "relaxed_in": "r²SCAN+rVV10", "starting_structure": "a calculated one from the Materials Project"}, "ground_state": {"method": "r²SCAN+rVV10", "program": "dft", "energy_above_hull_meV_per_atom": 0, "band_gap_eV": 0.0, "band_gap_with_spin_orbit_eV": 0.0, "magnetic_order": "none"}, "notes_on_the_results": {"notes": ["The remaining notes are on the crystal's structure and ground state.", "r²SCAN puts ytterbium's filled 4f states too high, which often closes a gap. In that functional the crystal's electrons nearly fill whole bands, so the real one may well be a semiconductor.", "Spin–orbit coupling takes the ground state's density of states at the Fermi level from 0.17 to 1.43 per eV per atom. So large a change may come from a sharp peak, and is then unreliable."]}, "run_times": {"this_property": ["HSE06 single point with band energies, 4 runs (5 atoms, 144 k-points): from 39 s (bands at 2 k-points) to 91 s (bands at 9 k-points) on 16 vCPUs (AMD EPYC), summing to 4.8 min.", "HSE06+SOC single point with band energies, 3 runs (5 atoms, 144 k-points): from 4.3 min (bands at 2 k-points) to 15 min (bands at 15 k-points) on 16 vCPUs (AMD EPYC), summing to 29 min.", "Together these used 8.9 vCPU-hours."]}}